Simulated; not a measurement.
{"formula": "Y2MnPdO6", "space_group": "P2_1/c", "property": "effective masses", "method": {"name": "r²SCAN+U without spin–orbit coupling or phonons, as the bare bands' conductivity masses, averaged over each edge's carriers at 300 K", "program": "The DFT code and BoltzTraP2 26.3.1", "known_error": "We have no test on magnets, whose masses depend strongly on the functional and the U."}, "notes": ["A carrier's mass is the harmonic mean over directions.", "The distance to the next band is the least at one k-point, among the states within 0.1 eV of the edge.", "A density-of-states mass is that of one band with both spins which would hold as many carriers.", "The moments are held in their order, which a real crystal may have lost at 300 K. Another order, even of nearly the same energy, can halve or double a heavy mass.", "These masses can depend strongly on the U, and with the same U two codes differed by a quarter in one of our tests. Real carriers in such a crystal may hop as small polarons, which are left out.", "Coordinates of k are in the reciprocal axes of the conventional cell.", "The remaining notes are on the crystal's structure and ground state.", "r²SCAN+U can choose the wrong magnetic order, or give one to a crystal that really has none."], "caution": "Some of these results are doubtful; see the notes after them.", "values": {"electron_mass_mₑ": 1.1, "electron_masses_by_direction_mₑ": {"at 2° from the normal to the ab plane": 2.7, "across that direction": 0.89}, "electron_density_of_states_mass_mₑ": 1.5, "effective_density_of_conduction_states_at_300_K_per_cm3": 4.5e+19, "conduction_bottom_at": "Γ", "distance_to_the_next_conduction_band_of_its_spin_eV": 0.0, "distance_to_the_conduction_bottom_of_the_other_spin_eV": 0.29, "hole_mass_mₑ": 0.95, "hole_masses_by_direction_mₑ": {"along c": 0.63, "along b": 1.1, "normal to the bc plane": 1.5}, "hole_density_of_states_mass_mₑ": 1.2, "effective_density_of_valence_states_at_300_K_per_cm3": 3.4e+19, "valence_top_at": "zone-boundary point k = (0.5, 0, 0)", "distance_to_the_next_valence_band_of_its_spin_eV": 0.0, "distance_to_the_valence_top_of_the_other_spin_eV": 1.17}, "structure": {"cell": {"a": 5.297, "b": 5.715, "c": 9.183, "beta": 123.89}, "sites": [["Y", "4e", 0.2756, 0.076, 0.7522], ["Mn", "2a", 0, 0, 0], ["Pd", "2d", 0.5, 0, 0.5], ["O", "4e", 0.1102, 0.0508, 0.2352], ["O", "4e", 0.2363, 0.7121, 0.0675], ["O", "4e", 0.3526, 0.1756, 0.0548]], "relaxed_in": "r²SCAN+U (U = 1.7 eV on Mn)", "starting_structure": "a calculated one from the Open Quantum Materials Database"}, "ground_state": {"method": "r²SCAN+U", "program": "dft", "energy_above_hull_meV_per_atom": 80, "magnetic_order": "ferromagnetic", "kind_of_order_is_decided_in_this_method": false}, "notes_on_the_results": {"notes": ["The gap of these bands, 0.53 eV, is well under HSE06's, 1.74, but HSE06 can overstate the gaps of such compounds, so either may be the nearer.", "The real crystal may be a metal, without these band edges.", "The remaining notes are on the crystal's structure and ground state.", "The magnetic order is undecided, since the lowest states are too close to rank with confidence.", "The crystal has moments on Pd, which has no U, and in our tests on such compounds the gap in r²SCAN+U was typically a third of HSE06's."]}, "run_times": {"this_property": ["r²SCAN+U single point with band energies, 5 runs (20 atoms, 168 k-points, spin-polarised): from 21 s (bands at 74 k-points) to 88 s (bands at 320 k-points) on 16 vCPUs (AMD EPYC), summing to 4.7 min.", "BoltzTraP2, band interpolation and Boltzmann transport (20 atoms, 9 bands, 586 irreducible k-points): 8 s on 4 vCPUs (AMD EPYC).", "Together these used 76 vCPU-minutes."]}}